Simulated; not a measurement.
{"formula": "LiFeCr4O8", "space_group": "F-43m", "property": "relaxed structure and formation energy", "method": {"name": "r²SCAN+U (U = 2.5 eV on Fe and 1 eV on Cr)", "program": "dft", "known_error": "On oxides and halides with a U in our tests, it missed measured formation enthalpies by 0.03 eV per atom and volumes by 1% on average. Its competing phases and elements may have used any of our builds. Put on one zero, their energies agreed within 0.13 meV per atom in nine of ten, but about one magnetic run in fifty ended in another state."}, "notes": ["A learned potential took the relaxation's first steps, and DFT finished it. No distortion of lower symmetry was looked for, except any that an order of spins or orbitals brings, so the crystal may be unstable against one.", "The hull is built from a list of measured and predicted phases of these elements, in the same method. Most of those were relaxed by a learned potential and then loosely by DFT, which in a few left the potential's cell as it was.", "The energies of the metals with a U, and of O₂, F₂ and Cl₂, each have a shift that is fitted to measured formation enthalpies.", "A label such as O1 counts that element's sites, in the structure's order.", "The formation energy is relative to bcc Li, Fe's fitted energy, Cr's fitted energy and O₂'s fitted energy.", "Our list of phases has no other structure of this formula, so none was compared.", "In our tests on oxides, the gap in r²SCAN with a U missed measured ones by 0.5 eV on average, and was about as often too wide as too narrow.", "r²SCAN+U can choose the wrong magnetic order, or give one to a crystal that really has none."], "caution": "Some of these results are doubtful; see the notes after them.", "structure": {"cell": {"a": 8.289}, "sites": [["Li", "4a", 0, 0, 0], ["Fe", "4c", 0.25, 0.25, 0.25], ["Cr", "16e", 0.6278, 0.6278, 0.6278], ["O", "16e", 0.3832, 0.3832, 0.3832], ["O", "16e", 0.8631, 0.8631, 0.8631]], "relaxed_in": "r²SCAN+U (U = 2.5 eV on Fe and 1 eV on Cr)", "before_relaxation": {"source": "a calculated one, made by putting other elements into a structure from the Materials Project or the Crystallography Open Database and relaxing it with the learned potential PET-OMat", "space_group": "F-43m", "cell": {"a": 8.444}, "sites": [["Li", "4a", 0, 0, 0], ["Fe", "4c", 0.25, 0.25, 0.25], ["Cr", "16e", 0.628, 0.628, 0.628], ["O", "16e", 0.382, 0.382, 0.382], ["O", "16e", 0.8626, 0.8626, 0.8626]]}}, "values": {"formation_energy_eV_per_atom": -2.285, "energy_above_hull_meV_per_atom": 0, "band_gap_eV": 1.65, "gap_is_direct": false, "least_direct_gap_eV": 1.78, "density_g_per_cm3": 4.65, "volume_Å3_per_atom": 10.17, "magnetic_order": "ferrimagnetic", "kind_of_order_is_decided_in_this_method": false, "net_moment_μB_per_formula_unit": 1.0, "dimensions_of_bonding": 3, "is_polar": false, "nearest_neighbours_Å": {"Fe–O": 1.91, "Cr–O": 1.95, "Li–O": 1.97}, "neighbours": {"Li": "4 O at 1.97 Å [LiO₄ tetrahedron]", "Fe": "4 O at 1.91 Å [FeO₄ tetrahedron]", "Cr": "6 O (3 at 1.95 and 3 at 2.03 Å) [CrO₆ octahedron, angles 85 to 95°]", "O1": "1 Fe at 1.91 Å and 3 Cr at 2.03 Å", "O2": "3 Cr at 1.95 Å and 1 Li at 1.97 Å"}, "shortest_distances_of_other_pairs_Å": {"Cr–Cr": 2.87, "Li–Cr": 3.43, "Fe–Cr": 3.44, "Li–Fe": 3.59}, "lowest_mixture_of_other_formulas": [{"formula": "LiFe2Cr3O8", "space_group": "R-3m", "share_of_atoms": 0.5, "formation_energy_eV_per_atom": -2.159, "structure_is_from": "our own calculations"}, {"formula": "Cr2O3", "space_group": "R-3c", "share_of_atoms": 0.357, "formation_energy_eV_per_atom": -2.375, "structure_is_from": "the Materials Project"}, {"formula": "LiCrO2", "space_group": "R-3m", "share_of_atoms": 0.143, "formation_energy_eV_per_atom": -2.41, "structure_is_from": "the Materials Project"}], "energy_above_that_mixture_meV_per_atom": -13}, "measured": ["Measured on Li0.5Fe0.5Cr2O4 (alloy, spinel, F-43m): saturation moment per atom 0.0143 μB (0 K).", "Measured on Li0.5Fe0.5Cr2O4 (alloy, spinel, F-43m): saturation moment per atom 0.0143 μB."], "notes_on_the_results": {"notes": ["Through its 4 O, Li shares corners with 12 Cr. Through its 4 O, Fe shares corners with 12 Cr. Through its 6 O, Cr shares edges with 6 Cr, and corners with 3 Li and 3 Fe.", "The relaxed crystal is itself among the listed phases, one built by analogy with a form of MgFeCr₄O₈.", "The magnetic order is undecided, since the lowest states are too close to rank with confidence.", "In its magnetic order, a distortion strains the crystal by up to 0.9% and shifts atoms by up to 0.01 Å, which is averaged out in the structure that is given.", "Occupations of the d shells' natural orbitals, out of 1 for each spin, with U = 1 eV on Cr and 2.5 eV on Fe: Fe, majority 1.00 × 2, 0.99 × 3 and minority 0.22, 0.21 × 2, 0.10 × 2; Cr, majority 0.98 × 2, 0.97, 0.32, 0.31 and minority 0.25, 0.24, 0.10, 0.09 × 2.", "The band gap is indirect, from X to Γ. Both edges of the gap belong to the majority spin. The least direct gap within one spin lies at X."]}, "run_times": {"relaxation_and_ground_state": ["The learned potential PET-OMat, first guess at the structure, which DFT may not use (14 atoms): 13 s on 4 vCPUs (AMD EPYC).", "r²SCAN+U single point, 19 runs: from 8 s (14 atoms, 4×4×4 k-mesh, light settings) to 33 s (14 atoms, 7×7×7 k-mesh, spin-polarised) on 4 vCPUs (Intel Xeon), summing to 5.3 min.", "r²SCAN+U relaxation, 3 runs (14 atoms, 4×4×4 k-mesh, spin-polarised, 6 steps): 20 to 27 s each on 4 vCPUs (Intel Xeon), summing to 71 s.", "r²SCAN+U relaxation (28 atoms, 36 k-points, spin-polarised, 5 steps): 10 s on 16 vCPUs (AMD EPYC).", "r²SCAN+U single point with band energies, 3 runs (14 atoms, 7×7×7 k-mesh, spin-polarised): from 8 s (bands at 22 k-points) to 24 s (bands at 62 k-points) on 16 vCPUs, summing to 47 s.", "Together these used 42 vCPU-minutes."]}}